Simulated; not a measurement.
{"formula": "YBiTeO6", "space_group": "P-31c", "property": "Seebeck coefficient against doping and temperature", "of": {"carriers": "holes"}, "method": {"name": "Boltzmann equation at a constant relaxation time, on HSE06's bands with spin–orbit coupling, as our own script fitted them to its levels and r²SCAN's", "program": "The DFT code and BoltzTraP2 26.3.1", "known_error": "In our only tests with gaps over 1 eV in r²SCAN, on three oxides and TiCoSb, whose gaps reach 2.2 eV, it fell short of all 14 measured coefficients, typically by a third. Our checks add no k-points between the lines that a note describes, so a value can occasionally be off by several times what they show, above all where many bands cross near an edge, as in a supercell."}, "notes": ["Each mass is that of one parabolic band with as many holes and the same conductivity or Seebeck coefficient.", "The values without an axis are for grains of all orientations side by side.", "While one sign of carrier conducts, the coefficient depends on how the relaxation time changes with energy, and not on its length. The second set of values has scattering in proportion to the density of states, which in doped crystals missed measurements by more, nearly always falling short, and sometimes had the wrong sign.", "Doping only moves the Fermi level in the static crystal's bands, which is crude at 10²¹ per cm³. Phonon drag and polarons are left out, and whether the crystal can be so doped or so heated isn't calculated.", "The remaining notes are on the crystal's structure and ground state.", "With spin–orbit coupling a gap in r²SCAN is usually too narrow, so it needn't be nearer the real one than the gap without."], "caution": "Some of these results are doubtful; see the notes after them.", "structure": {"cell": {"a": 5.591, "c": 9.497}, "sites": [["Y", "2c", "1/3", "2/3", 0.25], ["Bi", "2b", 0, 0, 0], ["Te", "2d", "2/3", "1/3", 0.25], ["O", "12i", 0.0435, 0.3811, 0.6365]], "relaxed_in": "r²SCAN", "starting_structure": "a calculated one from the Alexandria database"}, "values": {"net_doping_per_cm3": [1e+18, 1e+19, 1e+20, 1e+21], "seebeck_coefficient_microvolt_per_K": {"300 K": [418, 227, 80, 42], "600 K": [523, 328, 160, 80], "900 K": [604, 407, 228, 109]}, "seebeck_coefficient_with_scattering_by_density_of_states_microvolt_per_K": {"300 K": [369, 180, 43, -2], "600 K": [455, 259, 84, -6], "900 K": [511, 314, 128, 4]}, "seebeck_coefficient_by_axis_microvolt_per_K": {"a": {"300 K": [418, 227, 81, 42], "600 K": [523, 327, 159, 77], "900 K": [602, 405, 225, 103]}, "c": {"300 K": [418, 226, 80, null], "600 K": [523, 328, 161, null], "900 K": [607, 411, 233, 118]}}, "conductivity_over_relaxation_time_1e18_per_ohm_m_s": {"300 K": [0.048, 0.47, 4.3, 29], "600 K": [0.043, 0.43, 4.0, 28], "900 K": [0.038, 0.37, 3.5, 25]}, "conductivity_over_relaxation_time_by_axis_1e18_per_ohm_m_s": {"a": {"300 K": [0.046, 0.45, 4.1, 28], "600 K": [0.042, 0.41, 3.8, 26], "900 K": [0.036, 0.36, 3.3, 23]}, "c": {"300 K": [0.052, 0.51, 4.6, 33], "600 K": [0.047, 0.47, 4.3, 31], "900 K": [0.041, 0.41, 3.8, 29]}}, "fermi_level_below_the_valence_band_top_eV": {"300 K": [-0.06, 0.01, 0.13, 0.38], "600 K": [-0.18, -0.06, 0.1, 0.36], "900 K": [-0.33, -0.15, 0.05, 0.32]}, "conductivity_mass_in_electron_masses": {"300 K": [0.59, 0.6, 0.66, 0.96], "600 K": [0.65, 0.65, 0.71, 1.0], "900 K": [0.75, 0.75, 0.8, 1.1]}, "seebeck_mass_in_electron_masses": {"300 K": [0.56, 0.56, 0.6, 1.4], "600 K": [0.63, 0.64, 0.72, 1.4], "900 K": [0.78, 0.79, 0.88, 1.3]}, "highest_power_factor_over_relaxation_time_1e10_W_per_m_K2_s": {"300 K": null, "600 K": 18, "900 K": 30}, "doping_at_that_power_factor_per_cm3": {"300 K": null, "600 K": 1e+21, "900 K": 9e+20}, "seebeck_coefficient_at_that_power_factor_microvolt_per_K": {"300 K": null, "600 K": 80, "900 K": 116}, "with_a_coefficient_of_at_least_100_microvolt_per_K": {"highest_power_factor_over_relaxation_time_1e10_W_per_m_K2_s": {"300 K": 3.0, "600 K": 16}, "doping_at_that_power_factor_per_cm3": {"300 K": 4e+19, "600 K": 5e+20}, "seebeck_coefficient_at_that_power_factor_microvolt_per_K": {"300 K": 128, "600 K": 100}}, "gap_of_these_bands_eV": 3.02}, "ground_state": {"method": "r²SCAN", "program": "dft", "energy_above_hull_meV_per_atom": 94, "magnetic_order": "none"}, "notes_on_the_results": {"notes": ["The bands are r²SCAN's, corrected by a fit to HSE06's own levels at 36 k-points. Near the edges the fit misses a point that is left out of it by about 4 meV, on average.", "The bands have a gap of 3.02 eV, against a gap of 2.29 eV in r²SCAN with spin–orbit coupling.", "Within 0.3 eV of their top, the valence bands have maxima at Γ (one valley) and at a point near k = (0.33, 0.33, 0.4) (2 valleys, 0.24 eV lower). Here k is in the reciprocal axes of the conventional cell. Valleys with a barrier of under 15 meV between them count as one. Where two bands cross, the interpolation can make the crossing look like a valley.", "The sums count the calculated bands' states within 1.2 eV of the band edges, with BoltzTraP2's limit on the Fermi function's argument (fd._FD_XMAX) set to 60. For the second set, our script finds the mean squared velocity at each energy in bins of 0.005 meV, on up to eight randomly shifted k-meshes.", "BoltzTraP2 interpolated the bands from 273 k-points that symmetry leaves distinct, and misses further points near the edges by about 1 meV. The crystal's lattice planes lie up to 9.5 Å apart, so each k-point near a band edge was put on a line of 16 across the zone, at right angles to those planes. As a check, the sums were repeated with lines of half as many, and with a Fourier series that is smoother from one line to the next, each time with other random shifts. That changes the given tables of Seebeck coefficients and conductivities by 4% or less, with a coefficient's size taken as at least 86 μV/K and at most 500. Any that it changes by over 5%, or doesn't give, is null, as is an axis's coefficient wherever its conductivity is. So is any mass or power factor that rests on one, or itself changes by over 10%, or whose best doping isn't settled.", "The highest power factor is sought among the dopings of 10¹⁷ to 10²¹ per cm³ that give the coefficient the carriers' own sign, and leave the Fermi level within 0.5 eV of the gap. At 600 K it is still rising at one of those limits. At 600 K its coefficient is under 100 μV/K in size, so the carriers' own conduction of heat would leave a poor thermoelectric.", "The remaining notes are on the crystal's structure and ground state.", "Without spin–orbit coupling, a wide gap in r²SCAN of an oxide of Bi is typically within about 10% of the measured edge of absorption."]}, "run_times": {"this_property": ["r²SCAN+SOC single point with band energies, 4 runs (18 atoms, 48 k-points): from 12 s (bands at 3 k-points) to 63 s (bands at 75 k-points) on 16 vCPUs (Intel Xeon), summing to 2.0 min.", "Gaussian-process model of a hybrid's correction to the bands, 3 runs: 1 s each on 4 vCPUs (AMD EPYC), summing to 3 s.", "HSE06+SOC single point with band energies, 3 runs (18 atoms, 18 k-points, light settings): from 70 s to 3.9 min (both of those: bands at 9 k-points) on 16 vCPUs, summing to 6.3 min.", "r²SCAN+SOC single point with band energies, 2 runs (18 atoms, 48 k-points): 37 s (bands at 101 k-points) and 1.7 min (bands at 100 k-points) on 16 vCPUs (Intel Xeon).", "BoltzTraP2, band interpolation and Boltzmann transport, 3 runs (18 atoms, 5 bands): from 8 s to 13 s (both of those: 273 irreducible k-points) on 4 vCPUs (Intel Xeon), summing to 34 s.", "BoltzTraP2, band interpolation and search for valleys (18 atoms, 5 bands, 78 irreducible k-points): 2 s on 4 vCPUs (Intel Xeon).", "Together these used 2.9 vCPU-hours."]}}